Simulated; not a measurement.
{"formula": "EuYbCd2Sn2", "space_group": "P3m1", "property": "magnetic ground state among collinear orders", "method": {"name": "r²SCAN", "program": "dft", "known_error": "On compounds whose moments are Eu's in our tests, it told rightly whether a magnet has a net moment or is an antiferromagnet in 40 of 65, gave a net moment to 25 of the 51 antiferromagnets, and gave moments to all 6 that have no magnetic order. Its competing phases and elements may have used any of our builds. Put on one zero, their energies agreed within 0.13 meV per atom in nine of ten, but about one magnetic run in fifty ended in another state."}, "notes": ["The moments are spins alone, and a site's is that within a sphere whose radius is about 0.4 of its atom's shortest bond.", "The values with spin–orbit coupling rest on a further run, with no atom moved and the spins started along c. All the others leave it out.", "r²SCAN puts Eu's filled 4f levels too high, which narrows the gap of a compound of divalent Eu or closes it, and its volume can be 5% too small. r²SCAN binds trivalent Yb too weakly, by about 0.6 eV for each Yb atom beyond its usual error, and divalent YbCl₂ by 0.4, in our tests against measurement. It also puts Yb's filled 4f levels too high, which narrows the gap of a compound of divalent Yb or closes it.", "r²SCAN can choose the wrong magnetic order in a metal."], "caution": "Some of these results are doubtful; see the notes after them.", "values": {"magnetic_order": "antiferromagnetic", "kind_of_order_is_decided_in_this_method": true, "net_moment_μB_per_formula_unit": 0.0, "site_moments_μB": {"Eu": [6.89, -6.89]}, "with_spin_orbit": {"sizes_of_spin_moments_μB": {"Eu": 6.85}}, "without_it_on_the_same_k_points": {"sizes_of_spin_moments_μB": {"Eu": 6.89}}, "list_of_orders": [{"order": "the ground state's order (spins opposed in none of the Eu–Eu pairs at 4.89 Å and all at 7.73 Å)", "energy_meV_per_magnetic_atom": -4.6}, {"order": "spins opposed in 2/3 of the Eu–Eu pairs at 4.89 Å and none at 7.73 Å", "energy_meV_per_magnetic_atom": -2.0}, {"order": "parallel spins", "energy_meV_per_magnetic_atom": 0}, {"order": "spins opposed in 2/3 of the Eu–Eu pairs at 4.89 Å and all at 7.73 Å", "energy_meV_per_magnetic_atom": 2.0}]}, "structure": {"cell": {"a": 4.889, "c": 7.735}, "sites": [["Eu", "1a", 0, 0, 0], ["Yb", "1a", 0, 0, 0.4992], ["Cd", "1b", "1/3", "2/3", 0.3068], ["Cd", "1c", "2/3", "1/3", 0.7924], ["Sn", "1b", "1/3", "2/3", 0.7058], ["Sn", "1c", "2/3", "1/3", 0.2159]], "relaxed_in": "r²SCAN", "starting_structure": "a calculated one from the Open Quantum Materials Database"}, "ground_state": {"method": "r²SCAN", "program": "dft", "energy_above_hull_meV_per_atom": 2}, "notes_on_the_results": {"notes": ["By their coarse meshes of k-points, the list's energies can be several meV off.", "Spins are parallel out to 4.89 Å, and opposed in all of the Eu–Eu pairs at 7.73 Å and in none at 8.47 Å. The spins form alternating (001) layers, 7.7 Å apart.", "This is the lowest state found from four collinear starts. The list's distances and energies, per Eu, are from rougher runs with fewer k-points, on the structure relaxed from parallel spins. With the full k-points, and relaxed only where that promised a gain, this state lies 4.3 meV per Eu below parallel spins. Relaxing this order promised next to no gain, so its structure is the one to which the parallel start relaxed.", "Spin–orbit coupling takes the ground state's density of states at the Fermi level from 0.24 to 0.93 per eV per atom. So large a change may come from a sharp peak, and is then unreliable."]}}